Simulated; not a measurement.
{"formula": "C4H10N4O2", "space_group": "C2/c", "property": "refractive index and optical absorption", "method": {"name": "r²SCAN+rVV10 by independent particles, moved to HSE06's gap, without excitons, local fields, phonons or spin–orbit coupling", "program": "dft", "known_error": "In our tests on three crystals of molecules or rare-gas atoms the refractive index was 6 to 9% too high, partly because their relaxed cells are denser than the measured ones."}, "notes": ["Local fields, which are strong in a molecule or a molecular ion, would lower the index most along its bonds, and can halve the birefringence, though they hardly changed a carbonate's.", "The onsets rest on HSE06's gap, which is too narrow in such crystals, and leave out excitons, which lower a real edge and so take back much of that error, or reverse it. In our two tests, that gap lay 0.3 and 0.4 eV above the measured edge of absorption.", "Coordinates of k are in the reciprocal axes of the conventional cell.", "The remaining notes are on the crystal's structure and ground state.", "In a crystal of molecules, the gap in r²SCAN+rVV10 was typically 35 to 45% narrower than by G₀W₀ in our tests."], "caution": "The crystal's structure or ground state is in some doubt; see the notes after the results.", "values": {"refractive_index_at_long_wavelengths": 1.64, "electronic_permittivity": 2.7, "refractive_index_at_589_nm": 1.67, "refractive_index_at_589_nm_by_polarisation": {"at 4° from c": 1.53, "nearly perpendicular to the bc plane": 1.62, "along b": 1.84}, "birefringence_at_long_wavelengths": 0.276, "birefringence_at_589_nm": 0.303, "abbe_number": 36, "onset_of_direct_absorption_at_1_per_μm_eV": 4.69, "onset_above_band_gap_eV": 0.01, "onset_of_direct_absorption_at_10_per_μm_eV": 5.54, "direct_absorption_at_589_nm_per_μm": 0, "efficiency_of_an_ideal_solar_cell_0.5_μm_thick_by_direct_absorption_percent": 0.0}, "structure": {"cell": {"a": 5.602, "b": 10.024, "c": 11.788, "beta": 90.81}, "sites": [["C", "8f", 0.0473, 0.079, 0.1891], ["C", "8f", 0.2738, 0.0623, 0.9026], ["H", "8f", -0.0242, 0.1651, 0.1431], ["H", "8f", 0.1303, 0.3874, 0.1653], ["H", "8f", 0.1481, 0.4648, 0.5813], ["H", "8f", 0.2418, 0.0831, 0.1893], ["H", "8f", 0.2831, 0.1256, 0.9775], ["O", "8f", 0.0488, 0.2491, 0.5991], ["N", "8f", 0.0259, 0.0418, 0.8694], ["N", "8f", 0.1282, 0.1407, 0.6328]], "relaxed_in": "r²SCAN+rVV10", "starting_structure": "a measured one from the Crystallography Open Database"}, "ground_state": {"method": "r²SCAN+rVV10", "program": "dft", "energy_above_hull_meV_per_atom": 402, "magnetic_order": "none"}, "notes_on_the_results": {"notes": ["Every transition is moved up by 1.49 eV, which makes the least direct gap 4.69 eV, as in HSE06. That is also its band gap, to within 0.02 eV.", "The transition across r²SCAN+rVV10's least direct gap, at a point near k = (0.22, 0.65, 0.08), is weak: its Kane energy 2|p|²/m is 0.06 eV, as a mean over polarisations. The first transition at that point whose mean Kane energy is 1 eV or more lies 1.56 eV higher.", "The polarisations' onsets lie close together: their spread, from where one reaches 1 per μm to where all do, is 0.02 eV.", "Up to 12 eV, the mean ε₂, smoothed by 0.1 eV, has peaks of 0.44 at 5.1 eV, 5.0 at 6.1 eV and 2.3 at 9.7 eV.", "The remaining notes are on the crystal's structure and ground state.", "Its volume ends 14% smaller and its cell's c ends 12% shorter than in the measured structure from which it began. The calculation leaves out thermal and zero-point expansion.", "Another structure of this formula, a measured one (COD 4503129) in space group P-1, made of separate CH₄ON₂ and C₃H₆ON₂ groups, lies 334 meV per atom below the crystal."]}, "run_times": {"this_property": ["HSE06 single point with band energies (40 atoms, 24 k-points, bands at 8 k-points): 20 s on 16 vCPUs (AMD EPYC).", "r²SCAN+rVV10 single point with independent-particle optics (40 atoms, 60 k-points, 30-point k-mesh for the optics, 146 bands, k·p interpolation between the k-points): 17 s on 16 vCPUs (AMD EPYC).", "r²SCAN+rVV10 single point with independent-particle optics (40 atoms, 60 k-points, 1 k-point for the optics, 54 empty bands): 16 s on 16 vCPUs (AMD EPYC).", "Together these used 14 vCPU-minutes."]}}